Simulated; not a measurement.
{"material": "amorphous B₂O₃", "nominal_atomic_percent": {"B": 40.0, "O": 60.0}, "how_its_cells_were_made": "The learned potential PET-MAD-S 1.6 cooled 6 melts of about 100 atoms (starting temperature 2800 to 3700 K) at 76 to 100 K/ps, with its pressure corrected to DFT's, to 45% of their starting temperature, and then to 300 K in a few ps. VASP, in r²SCAN+rVV10 without spin, then relaxed each glass's atoms and volume at 0 K. Springs kept the hot anions from pairing. So fast a quench leaves more disorder than a real glass has, and the composition may really crystallise or unmix.", "cell": "Number 6 of 6. One cell's values scatter about the glass's.", "atoms_in_the_cell": {"B": 40, "O": 60}, "structure": {"method": "A learned potential's quench, last relaxed in r²SCAN+rVV10 by our DFT code.", "cubic_cell_side_angstrom": 10.926, "positions_angstrom": {"B": [[7.26, 10.55, 7.37], [0.47, 6.15, 5.64], [4.92, 4.73, 1.14], [5.55, 10.62, 0.21], [5.25, 5.77, 9.79], [8.49, 7.67, 4.31], [3.93, 1.98, 5.99], [0.58, 5.33, 1.16], [9.75, 3.54, 6.05], [5.23, 1.05, 2.32], [2.25, 2.28, 7.63], [2.4, 7.5, 4.63], [1.95, 8.18, 0.14], [5.31, 1.06, 7.75], [1.8, 10.78, 7.97], [1.1, 0.29, 3.09], [9.63, 6.23, 2.69], [9.63, 4.36, 0.04], [3.53, 7.45, 9.16], [1.07, 2.55, 9.72], [1.9, 8.86, 2.61], [0.03, 7.6, 9.52], [1.7, 8.42, 7.91], [8.7, 7.53, 10.48], [4.09, 0.24, 4.33], [9.33, 0.13, 8.41], [9.87, 0.17, 10.7], [7.62, 5.4, 10.06], [0.09, 2.14, 4.34], [10.05, 2.47, 8.23], [6.41, 3.15, 2.3], [2.74, 4.94, 2.35], [8.59, 4.0, 2.2], [7.9, 9.84, 0.13], [6.9, 9.19, 5.18], [1.01, 1.22, 0.89], [9.0, 5.85, 5.67], [1.33, 4.28, 4.26], [3.7, 0.1, 9.45], [4.47, 8.79, 4.98]], "O": [[8.65, 4.51, 10.02], [1.64, 1.05, 7.36], [3.01, 8.06, 8.06], [10.87, 6.01, 2.17], [0.69, 7.6, 8.33], [4.39, 10.44, 10.44], [1.45, 7.07, 5.5], [5.5, 2.28, 2.82], [1.67, 0.99, 2.05], [10.77, 0.54, 0.7], [6.76, 10.07, 6.21], [1.55, 2.13, 0.0], [8.04, 6.65, 5.12], [1.96, 2.96, 8.76], [4.23, 1.04, 8.59], [8.08, 8.95, 4.54], [3.6, 1.44, 4.79], [0.65, 7.93, 10.7], [9.35, 3.59, 1.15], [7.69, 3.13, 2.75], [10.85, 4.99, 10.93], [6.55, 9.71, 0.03], [4.65, 6.67, 8.96], [1.45, 9.93, 3.35], [9.39, 7.43, 3.3], [1.91, 5.05, 1.26], [5.79, 8.55, 4.74], [3.04, 7.69, 10.41], [2.29, 4.99, 3.64], [8.53, 0.13, 0.13], [7.75, 6.59, 10.76], [3.08, 2.8, 6.68], [0.19, 0.84, 3.95], [4.6, 0.09, 3.07], [2.41, 10.64, 9.22], [10.65, 2.51, 9.47], [2.12, 8.92, 1.27], [0.99, 3.04, 3.82], [0.65, 4.81, 5.33], [4.07, 4.74, 2.21], [8.66, 5.26, 2.71], [10.16, 6.51, 6.05], [10.18, 3.5, 7.37], [8.46, 10.14, 7.91], [4.61, 5.43, 0.02], [9.29, 1.39, 7.88], [8.7, 8.74, 0.17], [2.15, 7.71, 3.29], [3.64, 7.74, 5.11], [6.49, 0.47, 8.12], [6.44, 5.18, 9.43], [3.97, 10.07, 5.13], [8.85, 4.51, 5.69], [5.16, 1.64, 6.53], [10.22, 10.74, 9.42], [1.37, 9.64, 7.37], [9.65, 7.24, 9.54], [10.04, 2.5, 5.21], [6.1, 4.06, 1.29], [5.67, 0.74, 1.07]]}}, "density": {"method": "The volume that VASP's r²SCAN+rVV10 gave after the learned potential's quench.", "known_error": "It was 4% from the measured density (root mean square) in 45 oxide glasses and dense films.", "g_per_cm3": 1.77}, "thermal_conductivity": {"method": "Calculated by the harmonic theory of Allen and Feldman, in r²SCAN+rVV10 without spin, by our plane-wave PAW DFT code. That relaxed the cell's atoms again at its volume, to 0.003 eV/Å, and found its force constants by perturbation theory, at 500 eV and Γ. They were interpolated to 4×4×4 wavevectors, with the long-ranged forces of the Born charges. A mode's diffusivity sums its couplings to the others by the heat flux, and we gave that sum's delta function a Gaussian's standard deviation of 2.1 meV, which is four spacings of the lower half of the modes. The modes have Bose–Einstein statistics, and the structure is frozen at every temperature. Anharmonicity, the long free paths of sound waves, any electrons' heat and a film's interfaces are left out.", "known_error": "It usually reads low, and it failed its check on films. For about 55 bulk oxide glasses at room temperature, it gave a median 0.8 of the measured value, and 0.65 to 1.1 for eight in ten. About a quarter of those were measured as diffusivities, which we multiplied by our own heat capacities. For 19 oxide and nitride films the median was 0.8 too, but that range was 0.5 to 1.6, and it predicted the changes between one laboratory's films no better than assuming none. In–Zn and In–Ga–Zn oxides read 0.45 to 0.75, and no oxide of Hf or Zr could be checked. Other temperatures are nearly unchecked, and the cold values can be much lower still, as Si₃N₄'s was at 100 K.", "at_300_k_w_per_m_k": 0.546, "along_x_y_and_z_at_300_k_w_per_m_k": [0.683, 0.498, 0.457], "by_temperature_w_per_m_k": {"100 K": 0.237, "150 K": 0.319, "200 K": 0.399, "250 K": 0.475, "300 K": 0.546, "400 K": 0.668, "500 K": 0.765, "600 K": 0.839}}, "dielectric_response": {"method": "Perturbation theory in r²SCAN+rVV10 by our DFT code, on a shifted 2×2×2 mesh, with the ions' part from the harmonic modes at Γ. One soft mode can dominate that part in a cell.", "known_error": "These weren't themselves checked against measurements. In 356 oxide cells both constants were a median 2% above those of a method in VASP, whose static constant erred by about 25% against measured oxides. That one was 1.6 to 1.8 times too high for five of nine films with much La or Zr, and only 0.4 to 0.6 of the four highest measured constants, those of Nb₂O₅, SrTa₂O₆, LaLuO₃ and a bismuth borate.", "electronic_dielectric_constant": 2.1, "static_dielectric_constant": 3.14, "mean_born_charges_e": {"B": 2.22, "O": -1.48}}, "run_times": ["r²SCAN+rVV10 relaxation, perturbation theory with a field and Allen–Feldman sums in our DFT code (100 atoms): 361 s on 16 vCPUs (AMD EPYC)."]}